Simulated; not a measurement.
{"step": "SiH2SiH2* → 2 SiH2*", "face": "δ-Ni₂Si(100)", "about": "Part of a network of reactions for the thermal atomic layer deposition of Ni2Si on itself. The slab was cut from the crystal at rev-vdW-DF2's lattice (a = 5.016, b = 3.715, c = 7.040 Å), and is 6.9 Å thick, with its lowest 44% of atoms held and Ni outermost. In rev-vdW-DF2 it had the lowest surface energy, by only 1 to 3%, of 57 endings of 9 low-index faces that aren't polar, each in its smallest cell, at chemical potentials midway between those of the film's equilibria with its two neighbouring solids. In rev-vdW-DF2's tests of this slab with Cl, CO and an adatom, a finer k-mesh than the energies' moved an energy of adsorption by up to 0.007 eV (0.5%), a wider cell (where the site was the same) by 0.009 eV (0.7%), and more held layers by 0.07 eV (5.0%), where the percentages are of those energies' mean size. The film is taken to be this form of the crystal, though it may grow in another, or be amorphous.", "method": "Plane-wave PAW DFT in our DFT code. rev-vdW-DF2 made the structures and vibrations, from starts that learned potentials proposed, and r²SCAN+rVV10, optB88-vdW and RPBE are single points on those structures. optB88-vdW is close kin to rev-vdW-DF2, so their agreement shows little, and RPBE has no dispersion, so it binds large fragments too weakly. A star marks what is adsorbed. Each fragment is alone in its cell on a clean face, where a film that grows is crowded and rough. Energies are electronic, with no zero-point energy unless they say so. The slab is Ni48Si24, with its lowest 32 atoms held, in a cell of 1.05 nm² by 22.5 Å, with a dipole correction. Its k-mesh is 2×2 shifted for structures and 3×3 for energies, which are extrapolated from a Gaussian smearing of 0.2 eV. Each energy had a search for lower electronic states. rev-vdW-DF2's also tested for a magnet, and the other methods have spin only where it found one. Wavenumbers are with the slab held still, so by the reduced mass the stretch of a bond to one of its atoms is too low, by up to about half where that atom is much the lighter. Reactants and products are each at their lowest found, and apart, from runs that aren't among those timed here. Atoms count as bonded within 1.22 times the sum of their covalent radii plus 0.1 Å, and hollows of different stacking aren't told apart.", "search": "The learned potential PET-MAD began 18 scans and 40 guesses with the bonds half made, and refined the lowest, which it also tried at 24 other places. Another learned potential climbed from 32 copies of the lowest tops. DFT tried 2 of the lowest paths, and a lower one may exist. Moves between sites and conformers are taken to be faster than the step. One calculator jumped between all these structures, which is the likely cause of any warning on its trajectory's energy.", "known_errors": ["Against 15 barriers of small molecules on Ru, Rh, Ir and NiAl, derived from measurements (three are those of functionals that match molecular beams, one of them RPBE), the mean absolute error was 0.41 eV (46% of the mean size) in rev-vdW-DF2, 0.50 (55%) in r²SCAN+rVV10, 0.35 (39%) in optB88-vdW and 0.16 (18%) in RPBE. On average rev-vdW-DF2 put the 7 from the gas 0.56 eV (77%) too low, the 5 splittings on the surface 0.29 eV (31%) too low and the 3 recombinations 0.28 eV (22%) too high. In rev-vdW-DF2, 29 differences between them of over 0.2 eV (0.87 on average) were 58% off, and 86% had the right sign. So rev-vdW-DF2 missed our pass mark (0.2 eV and 25%, with differences under 50% off and 85% right in sign). RPBE met it. Trends between faces are barely tested. No measured case had a halogen, a precursor or a large ligand, or was on Mo or a silicide.", "A random 162 steps were searched again on PET-MAD alone, about three times as hard and from another seed. In rev-vdW-DF2 its top was over 0.1 eV lower (about 14% of a typical barrier) in 24, and that much higher in 11. Only 10 of the lower ones were converged saddles that lead to the products, and those were at most 0.5 eV lower.", "As a test of the program alone, VASP made r²SCAN+rVV10 single points on the same structures for 1099 steps of smaller fragments without spin. Its barriers differed from our DFT code's by a mean 0.004 eV (0.6% of their mean size), and by at most 0.03."], "outcome": "The top is a saddle that was converged on DFT's forces, with a negative curvature along its mode. DFT relaxations from its two sides gave the structures before and after it. Those could stop at 0.05 eV/Å, so either may be a shelf and no true minimum.", "top_above_the_reactants_eV": {"rev-vdW-DF2": 0.53, "r²SCAN+rVV10": 0.48, "optB88-vdW": 0.58, "RPBE": 0.58, "range": "0.10 eV, 18% of their mean size (0.10 eV without RPBE)"}, "reaction_energy_eV": {"rev-vdW-DF2": 0.06, "r²SCAN+rVV10": -0.06, "optB88-vdW": 0.18, "RPBE": 0.16, "range": "0.24 eV, 209% of their mean size (0.24 eV without RPBE)", "signs": "differ"}, "rates": {"about": "By transition-state theory, at kT/h over the highest in free energy of the top and the two sides, with no tunnelling, diffusion or count of equivalent paths. Where two fragments meet, a constant is per site, and is to be multiplied by both coverages. The adsorbate's atoms vibrate harmonically on a rigid slab, with imaginary modes and those under 50 cm⁻¹ raised to that, which understates the entropy of what is loosely bound.", "°C": [200, 300, 400], "forward": {"rev-vdW-DF2_zero_point_change_to_the_top_eV": -0.03, "rev-vdW-DF2_prefactor_over_the_top_at_300_°C_per_s": "6.4e+12", "log10_rate_constant_per_s": {"rev-vdW-DF2": [7.5, 8.4, 9.1], "r²SCAN+rVV10": [7.9, 8.8, 9.4], "optB88-vdW": [7.0, 8.0, 8.8], "RPBE": [7.0, 8.0, 8.8], "range": [0.9, 0.8, 0.6], "range_without_RPBE": [0.9, 0.8, 0.6]}}, "backward": {"rev-vdW-DF2_zero_point_change_to_the_top_eV": -0.01, "rev-vdW-DF2_prefactor_over_the_top_at_300_°C_per_s": "3.9e+12", "log10_rate_constant_per_s": {"rev-vdW-DF2": [7.6, 8.5, 9.1], "r²SCAN+rVV10": [6.9, 7.9, 8.6], "optB88-vdW": [8.5, 9.2, 9.8], "RPBE": [8.2, 9.0, 9.6], "range": [1.6, 1.3, 1.2], "range_without_RPBE": [1.6, 1.3, 1.2]}}}, "in_rev-vdW-DF2": {"apart": {"SiH2SiH2*": "Si to 2 Ni and 1 Si (×2); H to 1 Ni (×2)", "SiH2*": "Si to 3 Ni and 2 Si; H to 1 Ni"}, "along_the_path": {"before": {"eV_against_the_top_on_the_structures_mesh": -0.16, "parting_Si1–Si4_Å": 2.37, "bonded": "Si to 2 Ni; H to 1 Ni (×2); Si to 3 Ni"}, "top": {"eV_against_the_top_on_the_structures_mesh": 0.0, "parting_Si1–Si4_Å": 2.9, "bonded": "Si to 2 Ni and 1 Si; H to 1 Ni (×2); Si to 3 Ni"}, "after": {"eV_against_the_top_on_the_structures_mesh": -0.17, "parting_Si1–Si4_Å": 3.89, "bonded": "Si to 3 Ni and 1 Si; H to 1 Ni (×2); Si to 3 Ni and 2 Si"}}, "at_the_top": {"bonds_to_the_slab_Å": {"Si1–Ni(s)": [2.14, 2.27], "Si1–Si(s)": [2.71], "H3–Ni(s)": [1.66], "Si4–Ni(s)": [2.2, 2.25, 2.51], "H6–Ni(s)": [1.65]}, "own_bonds_Å": {"Si1–H2": 1.49, "Si1–H3": 1.64, "Si1–Si4": 2.9, "Si4–H5": 1.5, "Si4–H6": 1.65}, "bader_charge_e": 0.52, "bader_charges_e": {"Si1": 1.39, "H2": -0.62, "H3": -0.52, "Si4": 1.42, "H5": -0.63, "H6": -0.51}, "work_function_eV": {"clean": 4.95, "with_it": 4.66}, "d_band_centre_of_the_bonded_atoms_when_clean_eV": -1.55, "largest_move_of_a_slab_atom_Å": 0.47, "wavenumbers_cm-1": "70i 118 210 265 311 325 370 398 451 539 572 690 1107 1125 1494 1515 2121 2136", "structure_Å": "Si1 0.00 0.00 1.59; H2 -0.38 0.57 2.92; H3 1.50 0.61 1.35; Si4 0.12 -2.87 1.16; H5 -0.59 -3.68 2.20; H6 1.71 -2.99 1.56; Si(s) -1.19 1.08 -0.60; Ni(s) 1.10 0.70 -0.26; Ni(s) -0.79 -1.22 0.02; Ni(s) -0.10 -3.14 -1.33; Ni(s) 1.93 -3.60 0.05"}}, "run_times": ["a search for a fragment's poses with the learned potential PET-MAD (78 atoms): 183 s on 16 vCPUs (AMD EPYC).", "a search for a step's saddles with the learned potential PET-MAD (78 atoms): 460 s on 16 vCPUs (AMD EPYC).", "rev-vdW-DF2 search for a saddle and its ends in our DFT code, with the learned potential PET-MAD choosing the steps, 2 runs (78 atoms): 211 to 263 s each on 16 vCPUs (AMD EPYC).", "rev-vdW-DF2 relaxation of a slab in our DFT code (72 atoms): 23 s on 16 vCPUs (AMD EPYC).", "rev-vdW-DF2 single point on a slab in our DFT code, with a search for lower electronic states, 3 runs (72 to 78 atoms): 21 to 271 s each on 16 vCPUs (AMD EPYC).", "r²SCAN+rVV10 single point on a slab in our DFT code, with a search for lower electronic states, 2 runs (72 to 78 atoms): 89 to 133 s each on 16 vCPUs (AMD EPYC).", "optB88-vdW single point on a slab in our DFT code, with a search for lower electronic states, 2 runs (72 to 78 atoms): 32 to 36 s each on 16 vCPUs (AMD EPYC).", "RPBE single point on a slab in our DFT code, with a search for lower electronic states, 2 runs (72 to 78 atoms): 26 to 30 s each on 16 vCPUs (AMD EPYC).", "searches for saddles and their ends with a learned potential, and not DFT (78 atoms): 7 s on one shared H100.", "rev-vdW-DF2 force constants of an adsorbate by finite differences in our DFT code (78 atoms): 376 s on 16 vCPUs (AMD EPYC)."]}